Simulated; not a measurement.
{"formula": "RhCuZnGa", "space_group": "F-43m", "property": "plasma frequency and Fermi velocity", "method": {"name": "r²SCAN", "program": "The DFT code and BoltzTraP2 26.3.1", "known_error": "In our tests on 28 metals, its plasma frequencies missed the measured ones by 13% in the median and were mostly too high, most of all in the magnets Fe and FeSn, at 1.7 and 2.6 times the measured."}, "notes": ["BoltzTraP2 interpolated the bands from 145 irreducible k-points. The sums over the Fermi surface are at 300 K, without spin–orbit coupling. The plasma frequency is Drude's, unscreened. All electrons are taken to have one mean free path λ, which isn't calculated. Correlations that make electrons heavier are left out."], "structure": {"cell": {"a": 5.947}, "sites": [["Rh", "4a", 0, 0, 0], ["Cu", "4b", 0.5, 0.5, 0.5], ["Zn", "4c", 0.25, 0.25, 0.25], ["Ga", "4d", 0.75, 0.75, 0.75]], "relaxed_in": "r²SCAN", "starting_structure": "a calculated one from the Alexandria database"}, "values": {"plasma_frequency_eV": 7.73, "rms_fermi_velocity_1e5_m_per_s": 8.81, "resistivity_times_mean_free_path_1e-16_ohm_m2": 7.55}, "ground_state": {"method": "r²SCAN", "program": "dft", "energy_above_hull_meV_per_atom": 75, "magnetic_order": "none"}, "notes_on_the_results": {"notes": ["On their own k-mesh, these sums have 0.39 states per eV and atom at the Fermi level."]}, "run_times": {"this_property": ["r²SCAN single point with band energies, 3 runs (4 atoms, 1,024 k-points): from 10 s (bands at 56 k-points) to 22 s (bands at 320 k-points) on 4 vCPUs (Intel Xeon), summing to 47 s.", "BoltzTraP2, band interpolation and Boltzmann transport, 2 runs (4 atoms, 3 bands): 7 s (56 irreducible k-points) and 7 s (145 irreducible k-points) on 4 vCPUs (AMD EPYC).", "Together these used 4.1 vCPU-minutes."]}}